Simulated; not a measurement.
{"formula": "Cs2Sr2NpO6", "space_group": "C2/m", "property": "effective masses", "method": {"name": "r²SCAN without spin–orbit coupling or phonons, as the bare bands' conductivity masses, averaged over each edge's carriers at 300 K", "program": "The DFT code and BoltzTraP2 26.3.1"}, "notes": ["A carrier's mass is the harmonic mean over directions.", "The distance to the next band is the least at one k-point, among the states within 0.1 eV of the edge.", "A density-of-states mass is that of one band with both spins which would hold as many carriers.", "The moments are held in their order, which a real crystal may have lost at 300 K. Another order, even of nearly the same energy, can halve or double a heavy mass.", "Values are capped at 50 mₑ. A heavier mass is only rough, and the interpolation's noise can make it far too light.", "In reality an actinide's 5f bands are much changed by spin–orbit coupling and by correlation, which are left out, so the figures for any edge that is made of them are only a rough guide.", "Coordinates of k are in the reciprocal axes of the conventional cell.", "The remaining notes are on the crystal's structure and ground state.", "A partly filled 5f shell has several states in r²SCAN, and a calculation can end in one that is up to 0.1 eV per atom above the lowest, with another gap and another ranking of the magnetic orders.", "The ground state's moments on neptunium are the spins alone, without the orbital moments that spin–orbit coupling brings. The real moments on neptunium, and their order, may be quite different, or they may vanish.", "r²SCAN puts the filled 5f levels of neptunium too high and the empty ones too low, so the real gap may be much wider than r²SCAN's, as it was by 1.5 to 2 eV in our tests of three dioxides.", "With spin–orbit coupling a gap in r²SCAN is usually too narrow, so it needn't be nearer the real one than the gap without.", "r²SCAN can choose the wrong magnetic order, or give one to a crystal that really has none."], "caution": "Some of these results are doubtful; see the notes after them.", "structure": {"cell": {"a": 6.346, "b": 10.735, "c": 7.22, "beta": 106.88}, "sites": [["Cs", "4g", 0, 0.1706, 0], ["Sr", "4h", 0, 0.3363, 0.5], ["Np", "2c", 0, 0, 0.5], ["O", "4i", 0.2198, 0, 0.3342], ["O", "8j", 0.1914, 0.1434, 0.66]], "relaxed_in": "r²SCAN", "starting_structure": "a calculated one from the Alexandria database"}, "values": {"electron_mass_mₑ": 20, "electron_masses_by_direction_mₑ": {"at 8° from the normal to the bc plane": 14, "along b": 22, "at 8° from c": 28}, "electron_density_of_states_mass_mₑ": 7.3, "effective_density_of_conduction_states_at_300_K_per_cm3": 4.9e+20, "conduction_bottom_at": "Γ", "distance_to_the_next_conduction_band_of_its_spin_eV": 0.0, "distance_to_the_conduction_bottom_of_the_other_spin_eV": 0.12, "hole_mass_mₑ": "over 50", "hole_masses_by_direction_mₑ": {"at 10° from c": "over 50", "at 10° from the normal to the bc plane": "over 50", "along b": "over 50"}, "hole_density_of_states_mass_mₑ": 28, "effective_density_of_valence_states_at_300_K_per_cm3": 3.8e+21, "valence_top_at": "zone-boundary point k = (0, 0, 0.5)", "distance_to_the_next_valence_band_of_its_spin_eV": 0.91, "distance_to_the_valence_top_of_the_other_spin_eV": 0.82}, "ground_state": {"method": "r²SCAN", "program": "dft", "energy_above_hull_meV_per_atom": 21, "magnetic_order": "ferromagnetic", "kind_of_order_is_decided_in_this_method": false}, "notes_on_the_results": {"notes": ["The valence band comes within 0.02 eV of its top at Γ too.", "Holes, whose edge lies at the zone-boundary point k = (0, 0, 0.5): 2300 mₑ at 10° from c, 8000 at 10° from the normal to the bc plane and 26000 along b, with a harmonic mean of 5000. Their band comes within 0.02 eV of that edge at Γ, where the gap counts as direct. Their density-of-states mass, that of one band with both spins which would hold as many carriers as all their valleys do, is 28.5 mₑ. At the edge's own wavevector, the next band of its spin lies 1.05 eV lower. Among the states within 0.1 eV of the edge, that vertical distance falls to about 0.91 eV. The other spin's edge lies about 0.82 eV lower.", "The gap of these bands, 2.23 eV, is well under HSE06's, 4.29, so their edges may be other states than the real ones, or have other shapes.", "A check of the slopes at some points suggests that the interpolation makes the electrons about 8% too heavy.", "The remaining notes are on the crystal's structure and ground state.", "The magnetic order is undecided, since the lowest states are too close to rank with confidence."], "on_the_method": {"known_error": "We have no test on magnets or on bands as narrow as its electrons' and holes', whose masses depend strongly on the functional, and whose real carriers often hop as small polarons."}}, "run_times": {"this_property": ["r²SCAN single point with band energies, 5 runs (11 atoms, 192 k-points, spin-polarised): from 34 s (bands at 101 k-points) to 99 s (bands at 320 k-points) on 16 vCPUs (Intel Xeon), summing to 4.5 min.", "BoltzTraP2, band interpolation and Boltzmann transport (11 atoms, 10 bands, 133 irreducible k-points): 5 s on 4 vCPUs (Intel Xeon).", "Together these used 73 vCPU-minutes."]}}